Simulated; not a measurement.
{"formula": "TiNbSi2As2", "space_group": "P4mm", "property": "plasma frequency and Fermi velocity", "method": {"name": "r²SCAN", "program": "The DFT code and BoltzTraP2 26.3.1", "known_error": "In our tests on 28 metals, its plasma frequencies missed the measured ones by 13% in the median and were mostly too high, most of all in the magnets Fe and FeSn, at 1.7 and 2.6 times the measured."}, "notes": ["BoltzTraP2 interpolated the bands from 196 irreducible k-points. The sums over the Fermi surface are at 300 K, without spin–orbit coupling. The plasma frequency is Drude's, unscreened. All electrons are taken to have one mean free path λ, which isn't calculated. Correlations that make electrons heavier are left out."], "values": {"plasma_frequency_eV": 3.49, "rms_fermi_velocity_1e5_m_per_s": 4.86, "resistivity_times_mean_free_path_1e-16_ohm_m2": 20.6, "lowest_plasma_frequency_eV": 2.1, "highest_plasma_frequency_eV": 4.01, "resistivity_times_mean_free_path_along_best_axis_1e-16_ohm_m2": 15.9, "resistivity_times_mean_free_path_along_worst_axis_1e-16_ohm_m2": 50.8}, "structure": {"cell": {"a": 3.483, "c": 7.88}, "sites": [["Ti", "1a", 0, 0, 0], ["Nb", "1b", 0.5, 0.5, 0.485], ["Si", "2c", 0.5, 0, 0.7444], ["As", "1a", 0, 0, 0.3481], ["As", "1b", 0.5, 0.5, 0.1229]], "relaxed_in": "r²SCAN", "starting_structure": "a calculated one from the Open Quantum Materials Database"}, "ground_state": {"method": "r²SCAN", "program": "dft", "energy_above_hull_meV_per_atom": 16, "magnetic_order": "none"}, "notes_on_the_results": {"notes": ["The plasma frequency is 4.01 eV in the ab plane and 2.10 along c, with a root mean square of 3.49. On their own k-mesh, these sums have 0.31 states per eV and atom at the Fermi level.", "The resistivity times λ is 15.9 × 10⁻¹⁶ Ω m² in the ab plane and 50.8 along c, with a harmonic mean of 20.6."]}, "run_times": {"this_property": ["r²SCAN single point with band energies, 3 runs (6 atoms, 486 k-points): from 15 s (bands at 84 k-points) to 33 s (bands at 320 k-points) on 4 vCPUs (AMD EPYC), summing to 77 s.", "BoltzTraP2, band interpolation and Boltzmann transport, 2 runs (6 atoms, 4 bands): 3 s (84 irreducible k-points) and 4 s (196 irreducible k-points) on 4 vCPUs (AMD EPYC).", "Together these used 5.6 vCPU-minutes."]}}